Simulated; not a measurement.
{"formula": "CaSc4Rh5", "space_group": "P4/mmm", "property": "optical response and colour of a metal", "method": {"name": "r²SCAN", "program": "dft", "known_error": "In our tests on 21 metals, its reflectance near 633 nm missed the measured one by 4 percentage points in the median, but by 19 to 28 in copper, TiN and AuAl₂, and in an earlier test by 38 in VN."}, "notes": ["The spectrum is that of independent particles, without local fields or spin–orbit coupling. The free electrons' damping isn't calculated, but taken as 0.1 eV. The transitions between bands are smeared by 0.1 eV, and their lifetimes, which would smooth peaks and dips, are left out.", "A reflectance is a flat surface's at normal incidence, and the colour is that of its mirror reflection in daylight. They and ε are means over polarisations. The film is free-standing and has that mean ε, and the sunlight is AM1.5G. The sphere is far smaller than the wavelength, and a value for a range is a mean over photon energy. The dip is the lowest clear local minimum from 390 to 750 nm, and its place is only rough.", "The lowest plasmon is taken as the first energy at which ε₁ rises through zero with an ε₂ under 2, or under 5 if that zero is sharp. The strongest peak of energy loss can lie far higher. Over 8 eV ε₁ often grazes zero, so the plasmon can be many eV wide, and another zero could have counted. Its energy hasn't been tested against measurement."], "values": {"unscreened_plasma_energy_of_free_electrons_eV": 4.59, "least_unscreened_plasma_energy_over_polarisations_eV": 4.53, "polarisation_of_plasmon_and_onset": "none, as they are those of the mean ε", "lowest_plasmon_eV": 10.8, "interband_onset_eV": null, "reflectance_percent": {"450 nm": 27, "550 nm": 51, "633 nm": 61, "650 nm": 62}, "permittivity_at_633_nm": {"ε1": -7.2, "ε2": 11}, "dip_in_reflectance": {"wavelength_nm": 430, "reflectance_percent": 26}, "interband_ε2": {"0.5 eV": 91, "0.75 eV": 47, "1 eV": 38, "1.25 eV": 25, "1.5 eV": 17, "2 eV": 9.9, "3 eV": 6.0, "5 eV": 12}, "plasmonic_quality_−ε1/ε2_at_633_nm": 0.67, "colour_CIELAB": {"L*": 76, "a*": 1, "b*": 26, "C*": 26}, "sunlight_absorbed_by_an_opaque_piece_percent": 39, "daylight_through_a_10_nm_film_percent": 44, "width_of_hyperbolic_range_eV": 0.0, "absorption_of_a_small_sphere_in_water_um2_per_um3": {"400 to 700 nm": 25, "700 to 1350 nm": 5.2}, "mean_interband_ε2_from_800_to_2500_nm": 39}, "structure": {"cell": {"a": 3.229, "c": 16.44}, "sites": [["Ca", "1a", 0, 0, 0], ["Sc", "2g", 0, 0, 0.2059], ["Sc", "2g", 0, 0, 0.4021], ["Rh", "1d", 0.5, 0.5, 0.5], ["Rh", "2h", 0.5, 0.5, 0.1189], ["Rh", "2h", 0.5, 0.5, 0.3074]], "relaxed_in": "r²SCAN", "starting_structure": "a calculated one from the Open Quantum Materials Database"}, "ground_state": {"method": "r²SCAN", "program": "dft", "energy_above_hull_meV_per_atom": 0, "magnetic_order": "none"}, "notes_on_the_results": {"notes": ["The free electrons' plasma energy is 4.59 eV (4.5 across c and 4.7 along c). The mean ε₁ first rises through zero at 2.60 eV, but with an ε₂ of 5.9 that is too damped to count as a plasmon. The lowest zero that is sharp, or has little loss, is the plasmon at 10.80 eV.", "Up to 8 eV, the mean ε₂ of the transitions between bands has a local peak of 19 at 4.4 eV. It is already over 1 at 0.3 eV, the lowest energy that is looked at, so no onset is given. A clear window, in which it stays under 1 just above the plasmon, is looked for only where the plasmon lies under 5 eV.", "At 633 nm, depending on the polarisation, it reflects 62% across c and 59% along c, a contrast of 2 points by the unrounded values.", "Between 0.5 and 5 eV, a small sphere of it in water absorbs with its most prominent peak at 2.49 eV, where its cross-section for each volume is 37 μm² per μm³ and ε is −1.3 + 5.9i. The sphere's plasmon needs ε₁ near −3.5 and a small ε₂.", "From 4.47 eV to 4.60 eV, ε₁ is negative for one polarisation and positive for another. But to count as hyperbolic it has to be larger in size than ε₂ in both, and no such range is 0.05 eV wide. Within that stretch it comes nearest at 4.51 eV, where ε is −1.6 + 20i across c and 1.4 + 17i along c."]}, "run_times": {"this_property": ["r²SCAN single point with independent-particle optics (10 atoms, 392 k-points, 101 empty bands, k·p interpolation between the k-points): 31 min on 4 vCPUs (AMD EPYC)."]}}